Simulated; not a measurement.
{"formula": "Bi2CmO4At", "space_group": "P4/mmm", "property": "relaxed structure and formation energy", "method": {"name": "r²SCAN", "program": "dft", "known_error": "On compounds of Pa to Cm in our tests, with or without rVV10, it missed over 50 measured formation enthalpies by 0.07 to 0.08 eV per atom and 147 volumes by 2.2% on average."}, "notes": ["DFT took every step of the relaxation. No distortion of lower symmetry was looked for, except any that an order of spins or orbitals brings, so the crystal may be unstable against one.", "The values with spin–orbit coupling rest on a further run, with no atom moved and the spins started along c. All the others leave it out. With Pa to Cm we haven't tested the coupling's effect on the formation energy against measurement, and it can differ much between functionals and between programs.", "The hull is built from a list of measured and predicted phases of these elements, in the same method. Most of those were relaxed by a learned potential and then loosely by DFT, which in a few left the potential's cell as it was.", "The density takes Cm's mass number as 247.", "Our list of phases has no other structure of this formula, so none was compared.", "Nearly all the compounds of At and Cm from which the hull is built are copies of like elements' compounds, so a missing competing phase is likelier than usual.", "Spin–orbit coupling, left out unless a result names it, is strong in At. In our r²SCAN tests it raised four astatides' formation energies by 0.2 eV per At atom, lowered KAtF₄'s by as much, and narrowed the astatides' gaps by up to 0.9 eV.", "Its gap is called direct or indirect in the zone of the magnetic cell, which is twice as large as the crystal's primitive cell and folds its bands.", "Its two gaps alone don't show whether spin–orbit coupling has inverted the bands.", "With spin–orbit coupling a gap in r²SCAN is usually too narrow, unless the bands are inverted, so it needn't be nearer the real one than the gap without.", "r²SCAN can choose the wrong magnetic order, or give one to a crystal that really has none."], "values": {"formation_energy_eV_per_atom": -1.936, "energy_above_hull_meV_per_atom": 0, "band_gap_eV": 0.83, "gap_is_direct": true, "least_direct_gap_eV": 0.83, "density_g_per_cm3": 9.94, "volume_Å3_per_atom": 19.6, "magnetic_order": "antiferromagnetic", "kind_of_order_is_decided_in_this_method": true, "net_moment_μB_per_formula_unit": 0.0, "formation_energy_with_spin_orbit_eV_per_atom": -1.796, "band_gap_with_spin_orbit_eV": 0.31, "dimensions_of_bonding": 3, "is_polar": false, "nearest_neighbours_Å": {"Bi–O": 2.26, "Cm–O": 2.46, "Bi–At": 3.73}, "neighbours": {"Bi": "4 O at 2.26 Å and 4 At at 3.73 Å", "Cm": "8 O at 2.46 Å [CmO₈ cube]", "O": "2 Bi at 2.26 Å and 2 Cm at 2.46 Å", "At": "8 Bi at 3.73 Å"}, "shortest_distances_of_other_pairs_Å": {"Bi–Cm": 3.77, "Bi–Bi": 3.98, "Cm–Cm": 3.98}, "lowest_mixture_of_other_formulas": [{"formula": "Bi4O5At2", "space_group": "P2_1", "share_of_atoms": 0.688, "formation_energy_eV_per_atom": -1.138, "structure_is_by_analogy": true}, {"formula": "Cm2O3", "space_group": "Ia-3", "share_of_atoms": 0.312, "formation_energy_eV_per_atom": -3.499, "structure_is_by_analogy": true}], "energy_above_that_mixture_meV_per_atom": -60}, "structure": {"cell": {"a": 3.979, "c": 9.904}, "sites": [["Bi", "2g", 0, 0, 0.2533], ["Cm", "1c", 0.5, 0.5, 0], ["O", "4i", 0, 0.5, 0.146], ["At", "1d", 0.5, 0.5, 0.5]], "relaxed_in": "r²SCAN", "before_relaxation": {"source": "a guess, made by putting other elements into another crystal's structure, with its cell estimated from like compounds, by learned potentials and a fit to DFT's volumes", "space_group": "P4/mmm", "cell": {"a": 3.966, "c": 9.695}, "sites": [["Bi", "2g", 0, 0, 0.2592], ["Cm", "1c", 0.5, 0.5, 0], ["O", "4i", 0, 0.5, 0.1472], ["At", "1d", 0.5, 0.5, 0.5]]}}, "notes_on_the_results": {"notes": ["Through its 4 O, Bi shares edges with 4 Cm, and corners with 4 Bi (Bi–O–Bi 124°). Through its 8 O, Cm shares edges with 8 Bi and 4 Cm. That count leaves out At.", "The formation energy is relative to rhombohedral Bi, antiferromagnetic distorted double hcp Cm, O₂ molecules and solid At₂ (a calculated form, as the solid has never been made).", "The relaxed crystal is itself among the listed phases, one built by analogy with a form of SmBi₂O₄I.", "Astatine and curium have no stable isotopes, so this crystal is radioactive.", "At its size, the gap in r²SCAN is typically 20 to 40% too narrow, by our tests, and can be under half the real one."]}, "run_times": {"relaxation_and_ground_state": ["r²SCAN single point, 11 runs (spin-polarised): from 10 s (8 atoms, 64 k-points) to 34 s (8 atoms, 128 k-points, light settings) on 4 vCPUs, summing to 4.3 min.", "r²SCAN relaxation (8 atoms, 128 k-points, spin-polarised, 14 steps): 3.1 min on 4 vCPUs (Intel Xeon).", "r²SCAN relaxation, 2 runs (spin-polarised): 30 s (8 atoms, 256 k-points, 2 steps) and 94 s (16 atoms, 128 k-points, 4 steps) on 16 vCPUs (Intel Xeon).", "r²SCAN single point with band energies, 2 runs (16 atoms, 128 k-points, spin-polarised): 38 s (bands at 16 k-points) and 54 s (bands at 58 k-points) on 16 vCPUs (Intel Xeon).", "r²SCAN single point with band energies (16 atoms, 75 k-points, bands at 6 k-points, spin-polarised): 36 s on 4 vCPUs (AMD EPYC).", "r²SCAN+SOC single point with band energies, 2 runs (16 atoms, 75 k-points): 68 s (bands at 6 k-points) and 4.8 min (with a search for the band edges over many further k-points) on 16 vCPUs.", "Together these used 3.1 vCPU-hours."]}}